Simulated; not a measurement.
{"formula": "Cr(OH)3", "space_group": "R-3", "property": "effective masses", "method": {"name": "r²SCAN+U without spin–orbit coupling or phonons, as the bare bands' conductivity masses, averaged over each edge's carriers at 300 K", "program": "The DFT code and BoltzTraP2 26.3.1"}, "notes": ["A carrier's mass is the harmonic mean over directions.", "The distance to the next band is the least at one k-point, among the states within 0.1 eV of the edge.", "A density-of-states mass is that of one band with both spins which would hold as many carriers.", "The moments are held in their order, which a real crystal may have lost at 300 K. Another order, even of nearly the same energy, can halve or double a heavy mass.", "These masses can depend strongly on the U, and with the same U two codes differed by a quarter in one of our tests. Real carriers in such a crystal may hop as small polarons, which are left out.", "The remaining notes are on the crystal's structure and ground state.", "In our tests on oxides, the gap in r²SCAN with a U missed measured ones by 0.5 eV on average, and was about as often too wide as too narrow.", "r²SCAN+U can choose the wrong magnetic order, or give one to a crystal that really has none."], "caution": "Some of these results are doubtful; see the notes after them.", "structure": {"cell": {"a": 10.528, "c": 6.49}, "sites": [["Cr", "3a", 0, 0, 0], ["Cr", "9e", 0.5, 0, 0], ["O", "18f", 0.013, 0.1654, 0.1684], ["O", "18f", 0.0438, 0.2646, 0.5898], ["H", "18f", 0.0287, 0.7894, 0.9226], ["H", "18f", 0.0862, 0.215, 0.6711]], "relaxed_in": "r²SCAN+U (U = 1 eV on Cr)", "starting_structure": "a guess, made by putting other elements into another crystal's structure, and relaxing or resizing it with learned potentials"}, "values": {"electron_mass_mₑ": 2.1, "electron_masses_by_direction_mₑ": {"in the ab plane": 2.1, "along c": 2.0}, "electron_density_of_states_mass_mₑ": 2.6, "effective_density_of_conduction_states_at_300_K_per_cm3": 1.1e+20, "conduction_bottom_at": "Γ", "distance_to_the_next_conduction_band_of_its_spin_eV": 0.0, "distance_to_the_conduction_bottom_of_the_other_spin_eV": 0.96, "hole_mass_mₑ": 8.3, "hole_masses_by_direction_mₑ": {"in the ab plane": 8.7, "along c": 7.5}, "hole_density_of_states_mass_mₑ": 8.5, "effective_density_of_valence_states_at_300_K_per_cm3": 6.2e+20, "valence_top_at": "Γ", "distance_to_the_next_valence_band_of_its_spin_eV": 0.0, "distance_to_the_valence_top_of_the_other_spin_eV": 1.44}, "ground_state": {"method": "r²SCAN+U", "program": "dft", "energy_above_hull_meV_per_atom": 0, "magnetic_order": "ferromagnetic"}, "notes_on_the_results": {"notes": ["Two bands of one spin meet at the conduction bottom, to within 5 meV."], "on_the_method": {"known_error": "We have no test on magnets or on bands as narrow as its holes', whose masses depend strongly on the functional and the U, and whose real carriers often hop as small polarons."}}, "run_times": {"this_property": ["r²SCAN+U single point with band energies, 5 runs (28 atoms, 256 k-points, spin-polarised): from 15 s (bands at 259 k-points) to 55 s (bands at 320 k-points) on 16 vCPUs, summing to 3.0 min.", "BoltzTraP2, band interpolation and Boltzmann transport (28 atoms, 9 bands, 562 irreducible k-points): 11 s on 4 vCPUs (Intel Xeon).", "Together these used 48 vCPU-minutes."]}}